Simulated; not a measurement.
{"formula": "CsDy(SO4)2", "space_group": "P-3", "property": "refractive index and optical absorption", "method": {"name": "r²SCAN by independent particles, moved to HSE06's gap, without excitons, local fields, phonons or spin–orbit coupling", "program": "our DFT code", "known_error": "We have no test with 4f electrons held in the core, and in our tests on 54 other crystals with direct gaps over 1.2 eV, it missed the refractive index measured below the gap by 3% on average."}, "notes": ["The 4f electrons of Dy are held in the core, so every transition from or to them is missing, and the real crystal can absorb light below these onsets.", "The onsets share the error of HSE06's gap. In our tests on 19 crystals other than halides to which it gave over 6 eV, HSE06 missed the measured gap, mostly an edge of absorption, by 0.65 eV on average, and was usually too narrow.", "The remaining notes are on the crystal's structure and ground state.", "Dy is calculated as trivalent, with its 4f electrons held in the core, so their moment and levels are left out. Its PAW file is pslibrary's, regenerated with an added f projector that was set by agreement with VASP.", "The gap in r²SCAN is usually too narrow, but the 4f levels that are left out, above all Pr's and Tb's, can really lie inside a wide gap, and make the real one narrower still."], "structure": {"cell": {"a": 5.329, "c": 8.713}, "sites": [["Cs", "1a", 0, 0, 0], ["Dy", "1b", 0, 0, 0.5], ["S", "2d", "1/3", "2/3", 0.2848], ["O", "2d", "1/3", "2/3", 0.1185], ["O", "6g", 0.1166, 0.3768, 0.3452]], "relaxed_in": "r²SCAN", "starting_structure": "a calculated one from the Alexandria database"}, "values": {"refractive_index_at_long_wavelengths": 1.55, "electronic_permittivity": 2.4, "refractive_index_at_589_nm": 1.56, "refractive_index_at_589_nm_by_polarisation": {"across c": 1.56, "along c": 1.57}, "birefringence_at_long_wavelengths": 0.013, "birefringence_at_589_nm": 0.013, "abbe_number": 71, "onset_of_direct_absorption_at_1_per_μm_eV": 7.74, "onset_above_band_gap_eV": 0.16, "onset_of_direct_absorption_at_10_per_μm_eV": 7.91, "direct_absorption_at_589_nm_per_μm": 0, "efficiency_of_an_ideal_solar_cell_0.5_μm_thick_by_direct_absorption_percent": 0.0}, "ground_state": {"method": "r²SCAN", "program": "our DFT code", "energy_above_hull_meV_per_atom": 0, "magnetic_order_without_4f_moments": "none"}, "notes_on_the_results": {"notes": ["Every transition is moved up by 1.10 eV, which makes the least direct gap 7.61 eV, as in HSE06. The band gap in HSE06 is 7.59 eV, and without phonons nothing is absorbed between the two.", "The transition across r²SCAN's least direct gap, at Γ, is weak: its Kane energy 2|p|²/m is 0.33 eV, as a mean over polarisations (0.49 across c and 0.00 along c). That is summed over the 2 transitions within about 0.03 eV of the lowest. The first transition at that point whose mean Kane energy is 1 eV or more lies 0.16 eV higher.", "Some polarisation reaches 1 per μm at 7.72 eV, and at 7.88 eV all of them do, a spread of 0.16 eV. By axis, it is first reached at 7.72 eV across c and 7.88 eV along c.", "Up to 15 eV, the mean ε₂, smoothed by 0.1 eV, has peaks of 1.6 at 8.6 eV, 2.9 at 10.6 eV, 3.0 at 11.9 eV and 2.7 at 14.6 eV."]}, "run_times": {"this_property": ["Our DFT code, HSE06 single point (12 atoms, 24 k-points): 25 s on 16 vCPUs (Intel Xeon).", "Our DFT code, r²SCAN single point with independent-particle optics (12 atoms, 81 k-points, 95 bands, k·p interpolation between the k-points): 77 s on 4 vCPUs (Intel Xeon).", "Our DFT code, r²SCAN single point with independent-particle optics (12 atoms, 81 k-points, 1 k-point for the optics, 37 empty bands): 13 s on 4 vCPUs (Intel Xeon).", "Together these used 13 vCPU-minutes."]}}